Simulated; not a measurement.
{"formula": "NpF4", "space_group": "C2/c", "property": "a calculation that gave no result", "of": {"calculation": "the phonons' Boltzmann equation", "settings": {"functional": "r2SCAN", "temperature": 300, "grain": 100}}, "method": {"name": "the phonons' Boltzmann equation, for the crystal as relaxed in r²SCAN", "program": "dft"}, "notes": ["The remaining notes are on the crystal's structure and ground state.", "A partly filled 5f shell has several states in r²SCAN, and a calculation can end in one that is up to 0.1 eV per atom above the lowest, with another gap and another ranking of the magnetic orders.", "The ground state's moments on neptunium are the spins alone, without the orbital moments that spin–orbit coupling brings. The real moments on neptunium, and their order, may be quite different, or they may vanish.", "r²SCAN puts the filled 5f levels of neptunium too high and the empty ones too low, so the real gap may be much wider than r²SCAN's, as it was by 1.5 to 2 eV in our tests of three dioxides.", "With spin–orbit coupling a gap in r²SCAN is usually too narrow, so it needn't be nearer the real one than the gap without.", "r²SCAN can choose the wrong magnetic order, or give one to a crystal that really has none."], "structure": {"cell": {"a": 12.68, "b": 10.819, "c": 8.328, "beta": 126.7}, "sites": [["Np", "4e", 0, 0.2152, 0.25], ["Np", "8f", 0.2061, 0.4276, 0.8313], ["F", "4c", 0.25, 0.25, 0], ["F", "4e", 0, 0.601, 0.25], ["F", "8f", 0.1068, 0.2943, 0.5726], ["F", "8f", 0.1202, 0.0557, 0.454], ["F", "8f", 0.1218, 0.3777, 0.2898], ["F", "8f", 0.1218, 0.1511, 0.1479], ["F", "8f", 0.2103, 0.4692, 0.106]], "relaxed_in": "r²SCAN", "starting_structure": "a calculated one from the Materials Project"}, "ground_state": {"method": "r²SCAN", "program": "dft", "energy_above_hull_meV_per_atom": 0, "magnetic_order": "antiferromagnetic"}, "notes_on_the_results": {"notes": ["The conductivity isn't settled, since in 1 of the first 2 pairs of displaced supercells the electrons settled with other magnetic moments than the crystal's at rest."]}, "run_times": {"this_calculation": ["Drawing of randomly displaced supercells: 3 s on 4 vCPUs (Intel Xeon).", "r²SCAN single point, with its SCF unconverged, 5 runs (spin-polarised): from 27 min (90 atoms, 2×2×2 k-mesh) to 1.7 h (150 atoms, 4 k-points) on 16 vCPUs (Intel Xeon), summing to 4.0 h.", "r²SCAN single point, out of memory, 2 runs (150 atoms, 4 k-points, spin-polarised): 2 to 3 s each on 32 vCPUs (Intel Xeon).", "r²SCAN single point, 3 runs (spin-polarised): from 43 min (150 atoms, 4 k-points) to 1.8 h (90 atoms, 2×2×2 k-mesh) on 32 vCPUs (Intel Xeon), summing to 4.0 h.", "Together these used 193 vCPU-hours."]}}